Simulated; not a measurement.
{"formula": "Sr3CaSe4", "space_group": "Cmmm", "property": "lattice thermal conductivity", "of": {"temperature_K": 300}, "method": {"name": "the phonons' Boltzmann equation with three-phonon, four-phonon and isotope scattering, and wave-like tunnelling between branches, on forces from r²SCAN+rVV10", "program": "Our DFT code, phono3py 4.13 and FourPhonon 1.3, with our own scripts for the force constants", "known_error": "In our test of r²SCAN near 300 K on 44 crystals that are bonded in three dimensions, it lay typically 13% above single crystals' measured values and 50% above polycrystals', and one in ten was off by a factor of 2."}, "notes": ["Sr and Ca are ordered here on sites with like surroundings, over which a real sample may mix them at random. The conductivity is the ordered model's. Scattering by disorder is left out, so the disordered alloy's may be several times lower, above all where it mixes unlike masses.", "The conductivity is a mean over directions, for the perfect lattice as it is at 0 K, whether or not that survives to this temperature.", "The force constants were fitted to the forces in 140 randomly displaced supercells, with Born charges found by perturbation theory in our DFT code with r²SCAN.", "The strongest bonds set the cubic forces' share, which says little of a loosely held atom.", "The carriers' medians are weighted by the heat that each mode carries, and that of the free path needn't be the product of the other two. These medians follow whichever modes still carry the heat, so more scattering can raise them.", "Branches are counted from the lowest at each wavevector.", "The phonons' mesh has 1,530 wavevectors, and a listed mode's share of the heat is that of all its equivalent wavevectors together. The modes nearest Γ also stand for the longer waves that the mesh misses, so their shares, and those of the lowest frequencies, depend on the mesh.", "Tunnelling between branches is in the conductivity, and is left out of the shares of the heat and of the medians.", "An element's sites are numbered in the order in which the structure lists them.", "Wavevectors q are in the reciprocal axes of the conventional cell. After ≡ comes the shortest equivalent one.", "The remaining notes are on the crystal's structure and ground state.", "The gap in r²SCAN+rVV10 is typically 20 to 30% too narrow, by our tests."], "values": {"conductivity_W_per_m_K": 9.1, "conductivity_by_axis_W_per_m_K": {"a": 9.1, "b": 8.2, "c": 10}, "isotopically_pure_conductivity_W_per_m_K": 9.5, "conductivity_in_100_nm_grains_W_per_m_K": 5.6, "conductivity_by_axis_within_one_100_nm_grain_W_per_m_K": {"a": 5.6, "b": 5.1, "c": 6.1}, "frequency_below_which_heat_is_carried_in_100_nm_grains_cm-1": {"50%": 78, "90%": 126}, "percent_of_heat_by_the_lowest_three_branches_in_100_nm_grains": 52, "lattice_thermal_diffusivity_mm2_per_s": 6.7, "isochoric_heat_capacity_MJ_per_m3_K": 1.37, "heat_carriers": {"median_free_path_nm": 37, "median_speed_km_per_s": 2.2, "median_lifetime_ps": 17, "percent_of_heat_capacity_that_carries_half_the_heat": 3.7}, "frequency_below_which_heat_is_carried_cm-1": {"50%": 62, "90%": 116}, "percent_of_heat_by_frequency_cm-1": {"0 to 20": 17, "20 to 40": 15, "40 to 60": 16, "60 to 80": 19, "80 to 100": 15, "100 to 120": 10, "120 to 140": 5, "over 140": 4}, "percent_of_heat_by_branch": {"1": 35, "2": 17, "3": 14, "4": 5, "5": 5, "6": 3, "7 to 24": 20}, "modes_that_carry_the_most_heat": [{"branch": 1, "at": "q = (0, 0, 1/17)", "equivalent_wavevectors": 2, "frequency_cm-1": 11, "speed_km_per_s": 2.3, "lifetime_ps": 1100, "percent_of_heat": 2.7}, {"branch": 1, "at": "q = (1/9, 1/5, 1/17)", "equivalent_wavevectors": 8, "frequency_cm-1": 19, "speed_km_per_s": 2.3, "lifetime_ps": 320, "percent_of_heat": 2.5}, {"branch": 1, "at": "q = (0, 1/5, 0)", "equivalent_wavevectors": 2, "frequency_cm-1": 13, "speed_km_per_s": 2.3, "lifetime_ps": 710, "percent_of_heat": 2.1}, {"branch": 2, "at": "q = (1/9, 0, 1/17)", "equivalent_wavevectors": 4, "frequency_cm-1": 14, "speed_km_per_s": 2.3, "lifetime_ps": 530, "percent_of_heat": 2.1}, {"branch": 1, "at": "q = (1/9, 0, 1/17)", "equivalent_wavevectors": 4, "frequency_cm-1": 14, "speed_km_per_s": 2.3, "lifetime_ps": 510, "percent_of_heat": 2.1}, {"branch": 1, "at": "q = (1/9, 0, 0)", "equivalent_wavevectors": 2, "frequency_cm-1": 10, "speed_km_per_s": 2.3, "lifetime_ps": 880, "percent_of_heat": 2.0}, {"branch": 2, "at": "q = (0, 1/5, 0)", "equivalent_wavevectors": 2, "frequency_cm-1": 13, "speed_km_per_s": 2.3, "lifetime_ps": 600, "percent_of_heat": 1.8}, {"branch": 1, "at": "q = (1/9, 2/5, 1/17)", "equivalent_wavevectors": 8, "frequency_cm-1": 29, "speed_km_per_s": 2.2, "lifetime_ps": 140, "percent_of_heat": 0.9}], "heat_capacity_weighted_anharmonic_linewidth_percent_of_frequency": 0.8, "cubic_forces_at_classical_thermal_displacements_percent_of_harmonic": 18, "four_phonon_percent_of_heat_carrying_phonons_scattering": 12, "tunnelling_percent_of_conductivity": 2}, "structure": {"cell": {"a": 8.717, "b": 12.323, "c": 4.357}, "sites": [["Sr", "2a", 0, 0, 0], ["Sr", "4f", 0.25, 0.25, 0.5], ["Ca", "2b", 0.5, 0, 0], ["Se", "4h", 0.2585, 0, 0.5], ["Se", "4i", 0, 0.2544, 0]], "relaxed_in": "r²SCAN+rVV10", "starting_structure": "a calculated one from the Alexandria database"}, "ground_state": {"method": "r²SCAN+rVV10", "program": "our DFT code", "energy_above_hull_meV_per_atom": 12, "magnetic_order": "none"}, "repeats": [{"of": "the phonons' Boltzmann equation", "report": ["Lattice thermal conductivity at 300 K: 9.13 W/(m K), as a mean over directions. phono3py solved the phonons' Boltzmann equation with three-phonon and isotope scattering, and FourPhonon's rates of four-phonon scattering. The force constants were fitted to the forces of VASP's r²SCAN+rVV10 in 140 randomly displaced supercells, with Born charges found by perturbation theory in our DFT code with r²SCAN. VASP repeated the displaced supercells, on our DFT code's structure, and its restoring forces differ by 0.2%. The whole fit was made again, to its forces alone.", "It is 9.03 along a, 8.24 along b and 10.1 along c.", "The heat capacity is 1.37 MJ/(m³ K). In displacements as large as classical thermal motion's, the cubic forces are 18% of the harmonic ones. The strongest bonds set that figure, which says little of a loosely held atom. Over all the modes, most of which carry little heat, the phonons' widths are on average 0.8% of their frequencies. Four-phonon collisions make 12% of the scattering of those that carry the heat.", "Half of the heat is carried by phonons below 61 cm⁻¹, and nine tenths below 116, in a spectrum that reaches 229. Half is carried by free paths of over 37 nm, in modes that hold 3.7% of the heat capacity. Half is carried by phonons that are faster than 2.2 km/s, and half by those that live longer than 17 ps. These medians follow whichever modes still carry the heat, so more scattering can raise them.", "It would be 19% higher without four-phonon scattering, 4% higher with one isotope of each element, and 2% lower by relaxation times, which treat every collision as resisting the flow. Tunnelling between modes gives 2% of it, or 0.19 W/(m K), which is left out of the shares of the heat above. Our own correction for the longest sound waves, which phono3py's mesh samples poorly, gives 7% of it. In grains of 100 nm, whose walls scatter every phonon, it is 5.57 W/(m K), or 61% as much. That includes 0.20 W/(m K) of tunnelling, which was calculated again with the walls' scattering added to the modes' widths.", "Any Born charges are our DFT code's, and the same programs solved the Boltzmann equation for both."], "run_times": {"this_calculation": ["phono3py and FourPhonon, phonon Boltzmann transport with three-phonon scattering and randomly sampled four-phonon processes, after a fit of force constants to given forces (8 atoms, 1,530 three-phonon q-points): 4.3 min on 16 vCPUs (AMD EPYC)."]}}], "notes_on_the_results": {"notes": ["The conductivity would be 20% higher without four-phonon scattering, and 2% lower in the relaxation-time approximation.", "Our own correction for the longest sound waves, which phono3py's mesh samples poorly, gives 7% of the conductivity.", "The grains' walls are taken to scatter every phonon. The conductivity in grains includes 0.20 W/(m K) of tunnelling, which was calculated again with the walls' scattering added to the modes' widths. The values by axis within one grain include tunnelling.", "By the fitted force constants, the lowest optical mode at Γ is 71 cm⁻¹, moving the atoms mostly along a, with 51% of its kinetic energy on Se (31% on Se1 and 20% on Se2) and 45% on Sr (26% on Sr2 and 19% on Sr1); and the lowest mode of the waves that double the cell, at the zone-boundary point q = (1, 0, 0) ≡ (0, 1, 0), is 51 cm⁻¹, moving the atoms mostly along a, with 55% of its kinetic energy on Sr (55% on Sr2) and 45% on Se (45% on Se2). A mode can be low because its atoms are heavy, so these shares needn't show which atom is held most loosely.", "A separate calculation of its harmonic spectrum, by frozen waves, found no imaginary mode at its own wavevectors."]}, "run_times": {"this_property": ["Our DFT code, r²SCAN+rVV10 single point, 124 runs: from 7 s (24 atoms, 12 k-points) to 20 s (40 atoms, 12 k-points) on 16 vCPUs (AMD EPYC), summing to 25 min.", "Our DFT code, r²SCAN+rVV10 single point, 20 runs (24 atoms): from 13 s to 19 s (both of those: 2×2×2 k-mesh) on 4 vCPUs (AMD EPYC), summing to 5.4 min.", "Our DFT code, r²SCAN DFPT permittivity and Born charges with their ground state (8 atoms, 54 k-points, further k-points of its own for the field's response): 12 s on 16 vCPUs (AMD EPYC).", "phono3py and FourPhonon, phonon Boltzmann transport with three-phonon scattering and randomly sampled four-phonon processes, after a fit of force constants to given forces (8 atoms, 1,530 three-phonon q-points): 3.7 min on 16 vCPUs (Intel Xeon)."]}}